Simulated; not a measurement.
{"formula": "ScTaRuRh", "space_group": "F-43m", "property": "plasma frequency and Fermi velocity", "method": {"name": "r²SCAN", "program": "The DFT code and BoltzTraP2 26.3.1", "known_error": "In our tests on 28 metals, its plasma frequencies missed the measured ones by 13% in the median and were mostly too high, most of all in the magnets Fe and FeSn, at 1.7 and 2.6 times the measured."}, "notes": ["BoltzTraP2 interpolated the bands from 286 irreducible k-points. The sums over the Fermi surface are at 300 K, without spin–orbit coupling. The plasma frequency is Drude's, unscreened. All electrons are taken to have one mean free path λ, which isn't calculated. Correlations that make electrons heavier are left out."], "values": {"plasma_frequency_eV": 4.42, "rms_fermi_velocity_1e5_m_per_s": 3.88, "resistivity_times_mean_free_path_1e-16_ohm_m2": 10.4}, "structure": {"cell": {"a": 6.35}, "sites": [["Sc", "4a", 0, 0, 0], ["Ta", "4b", 0.5, 0.5, 0.5], ["Ru", "4c", 0.25, 0.25, 0.25], ["Rh", "4d", 0.75, 0.75, 0.75]], "relaxed_in": "r²SCAN", "starting_structure": "a calculated one from the Alexandria database"}, "ground_state": {"method": "r²SCAN", "program": "dft", "energy_above_hull_meV_per_atom": 103, "magnetic_order": "none"}, "notes_on_the_results": {"notes": ["On their own k-mesh, these sums have 0.80 states per eV and atom at the Fermi level."]}, "run_times": {"this_property": ["r²SCAN single point with band energies, 5 runs (4 atoms, 9×9×9 k-mesh): from 6 s (bands at 56 k-points) to 13 s (bands at 320 k-points) on 4 vCPUs, summing to 45 s.", "BoltzTraP2, band interpolation and Boltzmann transport, 3 runs (4 atoms, 4 bands): from 6 s (56 irreducible k-points) to 10 s (286 irreducible k-points) on 4 vCPUs (AMD EPYC), summing to 24 s.", "Together these used 4.6 vCPU-minutes."]}}